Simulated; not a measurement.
{"formula": "AgHgAsS3", "space_group": "Cc", "property": "band gap", "method": {"name": "HSE06, without phonons or spin–orbit coupling, but for the values that name the coupling", "program": "dft", "known_error": "In our tests on 80 compounds of Cu or Ag, HSE06 missed the measured gap by 0.35 eV on average, and was usually too narrow."}, "notes": ["HSE06's band edges were sought on its k-mesh, at points where the ground state's bands lie at or near their edges, and where its own levels pointed to a narrower gap. So a place that symmetry doesn't fix is usually taken from those bands, and is only rough.", "The change that spin–orbit coupling makes to the gap is from HSE06 made self-consistent with it.", "Coordinates of k are in the reciprocal axes of the conventional cell."], "values": {"band_gap_eV": 2.09, "gap_type": "indirect", "valence_top_at": "near k = (0.06, 1, 0.26)", "conduction_bottom_at": "Γ", "least_direct_gap_eV": 2.24, "least_direct_gap_at": "Γ", "band_gap_with_spin_orbit_eV": 2.09, "least_direct_gap_with_spin_orbit_eV": 2.24}, "structure": {"cell": {"a": 6.701, "b": 11.339, "c": 7.848, "beta": 114.13}, "sites": [["Ag", "4a", 0, 0.0195, 0], ["Hg", "4a", 0.0231, 0.3189, 0.5332], ["As", "4a", 0.0278, 0.3528, 0.0485], ["S", "4a", 0.3953, 0.375, 0.1936], ["S", "4a", 0.4268, 0.0093, 0.1742], ["S", "4a", 0.469, 0.2855, 0.7377]], "relaxed_in": "r²SCAN", "starting_structure": "a measured one from the Crystallography Open Database"}, "measured": ["The measured optical gap is 1.9 eV, at an unstated temperature, taken here to be of the form with space group Cc (Tang et al., Inorganic Chemistry, 2023).", "A measured optical gap includes the effect of vibrations, which usually narrow it, by as much as 1 eV in the widest gaps. The exciton's binding lowers it too, and only some calculations include that. It can lie above a calculated one where the gap is indirect or forbidden, or where it is read from a Tauc plot, which depends on the kind of transition that is assumed."], "ground_state": {"method": "r²SCAN", "program": "dft", "energy_above_hull_meV_per_atom": 4, "band_gap_eV": 1.51, "band_gap_with_spin_orbit_eV": 1.51, "magnetic_order": "none"}, "run_times": {"this_property": ["HSE06 single point with band energies, 2 runs (12 atoms): 29 s (20 k-points, bands at 1 k-point) and 40 s (36 k-points, bands at 6 k-points) on 16 vCPUs (AMD EPYC).", "HSE06+SOC single point with band energies (12 atoms, 20 k-points, bands at 1 k-point): 3.9 min on 16 vCPUs (AMD EPYC).", "Together these used 81 vCPU-minutes."]}}